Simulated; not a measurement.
{"series": "Dopants on 1.56% of the In sites of In₂O₃ (4.8×10²⁰ cm⁻³)", "what_changes": "the dopant", "about": "These values are gathered from the members' own records, and the series may have further members that aren't given here. A pair of members is compared in the methods that have both. The methods disagree on it if two put it in opposite orders, each by more than any stated margin, and it's otherwise too close to tell if one is within that margin. Signs are counted likewise. A percentage is null where the mean size is within the margin. Agreement between methods doesn't show that they're right.", "quantities": [{"quantity": "free electrons for each dopant, with holes negative", "methods_and_checks": ["Plane-wave PAW calculations in VASP 6.6.1 (our patched build) of ordered supercells with the undoped lattice, on r²SCAN's structures (with rVV10 in a layered host), with no spin–orbit coupling. Our own script unfolds their bands onto the host's."], "members": [{"member": "B", "note": "It takes the site In 24d, beside 6 O. It lowers its site's symmetry to the point group 1. Another site or form lies close, and the other methods might prefer it. In r²SCAN, TASK and LAK other states lie between the host's edges, so the cell's own gap is narrower.", "r²SCAN": 0.0, "TASK": 0.0, "LAK": 0.0}, {"member": "Al", "note": "It takes the site In 8b, beside 6 O. Another site or form lies close, and the other methods might prefer it.", "r²SCAN": 0.0, "TASK": 0.0, "LAK": 0.0}, {"member": "Si", "note": "It takes the site In 8b, beside 6 O. Another site or form lies close, and the other methods might prefer it.", "r²SCAN": 1.0, "TASK": 1.0, "LAK": 1.0}, {"member": "P", "note": "It takes the site In 24d, beside 6 O. ", "r²SCAN": 2.0, "TASK": 2.0, "LAK": 2.0}, {"member": "Sc", "note": "It takes the site In 24d, beside 6 O. Another site or form lies close, and the other methods might prefer it. ", "r²SCAN": 0.0, "TASK": 0.0, "LAK": 0.0}, {"member": "Ti", "note": "It takes the site In 24d, beside 6 O. Another site or form lies close, and the other methods might prefer it. ", "r²SCAN": 1.0, "TASK": 1.0, "LAK": 1.0}, {"member": "Ga", "note": "It takes the site In 8b, beside 6 O. Another site or form lies close, and the other methods might prefer it.", "r²SCAN": 0.0, "TASK": 0.0, "LAK": 0.0}, {"member": "Ge", "note": "It takes the site In 8b, beside 6 O. Another site or form lies close, and the other methods might prefer it.", "r²SCAN": 1.0, "TASK": 1.0, "LAK": 1.0}, {"member": "Se", "note": "It takes the site In 24d, beside 6 O. It lowers its site's symmetry to the point group 1. Another site or form lies close, and the other methods might prefer it. ", "r²SCAN": 1.0, "TASK": 1.0, "LAK": 1.0}, {"member": "Y", "note": "It takes the site In 24d, beside 6 O. Another site or form lies close, and the other methods might prefer it. ", "r²SCAN": 0.0, "TASK": 0.0, "LAK": 0.0}, {"member": "Zr", "note": "It takes the site In 24d, beside 6 O. Another site or form lies close, and the other methods might prefer it. ", "r²SCAN": 1.0, "TASK": 1.0, "LAK": 1.0}, {"member": "Nb", "note": "It takes the site In 24d, beside 6 O. In r²SCAN, TASK and LAK its effect on the Fermi level is uncertain.", "r²SCAN": 2.0, "TASK": 2.0, "LAK": 2.0}, {"member": "Mo", "note": "It takes the site In 8b, beside 6 O. Another site or form lies close, and the other methods might prefer it. In r²SCAN, TASK and LAK it has a moment. In r²SCAN, TASK and LAK its own states pin the Fermi level, so its carriers are a rough estimate, which is very sensitive to its bonds and the k-mesh.", "r²SCAN": 0.36, "TASK": 0.09, "LAK": 0.29}, {"member": "Sn", "note": "It takes the site In 8b, beside 6 O. Another site or form lies close, and the other methods might prefer it.", "r²SCAN": 1.0, "TASK": 1.0, "LAK": 1.0}, {"member": "Sb", "note": "It takes the site In 8b, beside 6 O. In r²SCAN, TASK and LAK its effect on the Fermi level is uncertain.", "r²SCAN": 2.0, "TASK": 2.0, "LAK": 2.0}, {"member": "La", "note": "It takes the site In 24d, beside 6 O. Another site or form lies close, and the other methods might prefer it. ", "r²SCAN": 0.0, "TASK": 0.0, "LAK": 0.0}, {"member": "Lu", "note": "It takes the site In 24d, beside 6 O. Another site or form lies close, and the other methods might prefer it. ", "r²SCAN": 0.0, "TASK": 0.0, "LAK": 0.0}, {"member": "Hf", "note": "It takes the site In 24d, beside 6 O. Another site or form lies close, and the other methods might prefer it. ", "r²SCAN": 1.0, "TASK": 1.0, "LAK": 1.0}, {"member": "Ta", "note": "It takes the site In 24d, beside 6 O. Another site or form lies close, and the other methods might prefer it. ", "r²SCAN": 2.0, "TASK": 2.0, "LAK": 2.0}, {"member": "W", "note": "It takes the site In 24d, beside 6 O. Another site or form lies close, and the other methods might prefer it. In r²SCAN, TASK and LAK it has a moment. In TASK its own states pin the Fermi level, so its carriers are a rough estimate, which is very sensitive to its bonds and the k-mesh.", "r²SCAN": 2.0, "TASK": 1.55, "LAK": 2.0}, {"member": "Tl", "note": "It takes the site In 24d, beside 6 O. Another site or form lies close, and the other methods might prefer it. In r²SCAN, TASK and LAK other states lie between the host's edges, so the cell's own gap is narrower.", "r²SCAN": 0.0, "TASK": 0.0, "LAK": 0.0}, {"member": "Pb", "note": "It takes the site In 24d, beside 6 O. Another site or form lies close, and the other methods might prefer it. In TASK its carriers are neither clearly free nor clearly bound. In r²SCAN and LAK its effect on the Fermi level is uncertain. In TASK a band edge isn't well defined. In r²SCAN and LAK it mixes so much with the band that its mass is rough.", "r²SCAN": 1.0, "LAK": 1.0}, {"member": "Bi", "note": "It takes the site In 8b, beside 6 O. Another site or form lies close, and the other methods might prefer it. In r²SCAN and LAK a band edge isn't well defined. In TASK other states lie between the host's edges, so the cell's own gap is narrower.", "r²SCAN": 0.0, "TASK": 0.0, "LAK": 0.0}], "agreement": {"margin": 0.15, "all methods": {"on_each_member's_sign": {"agree": 13, "disagree": 0, "too_close_to_tell": 10}, "on_each_pair's_order": {"agree": 170, "disagree": 0, "too_close_to_tell": 83}}, "LAK against r²SCAN": {"on_each_member's_sign": {"agree": 14, "disagree": 0, "too_close_to_tell": 9}, "on_each_pair's_order": {"agree": 179, "disagree": 0, "too_close_to_tell": 74}, "mean_difference": -0.00304, "mean_absolute_difference_as_percent_of_the_mean_size": 0.4, "mean_absolute_difference_in_changes_between_members_as_percent_of_their_mean_size": 0.7}, "TASK against r²SCAN": {"on_each_member's_sign": {"agree": 12, "disagree": 0, "too_close_to_tell": 10}, "on_each_pair's_order": {"agree": 155, "disagree": 0, "too_close_to_tell": 76}, "mean_difference": -0.0327, "mean_absolute_difference_as_percent_of_the_mean_size": 4.1, "mean_absolute_difference_in_changes_between_members_as_percent_of_their_mean_size": 7.1}}}, {"quantity": "the gap between the cell's own filled and empty bands, at the undoped lattice, in eV", "methods_and_checks": ["Plane-wave PAW calculations in VASP 6.6.1 (our patched build) of ordered supercells with the undoped lattice, on r²SCAN's structures (with rVV10 in a layered host), with no spin–orbit coupling. Our own script unfolds their bands onto the host's. It's over the k-points that were run, and counts the dopant's own bands. It's negative where they overlap, and isn't given where the carriers are clearly free or a band is partly filled. "], "members": [{"member": "B", "note": "It takes the site In 24d, beside 6 O. It lowers its site's symmetry to the point group 1. Another site or form lies close, and the other methods might prefer it. In r²SCAN, TASK and LAK other states lie between the host's edges, so the cell's own gap is narrower.", "r²SCAN": 1.29, "TASK": 2.274, "LAK": 1.512}, {"member": "Al", "note": "It takes the site In 8b, beside 6 O. Another site or form lies close, and the other methods might prefer it.", "r²SCAN": 1.625, "TASK": 2.643, "LAK": 1.883}, {"member": "Si", "note": "It takes the site In 8b, beside 6 O. Another site or form lies close, and the other methods might prefer it."}, {"member": "P", "note": "It takes the site In 24d, beside 6 O. "}, {"member": "Sc", "note": "It takes the site In 24d, beside 6 O. Another site or form lies close, and the other methods might prefer it. ", "r²SCAN": 1.687, "TASK": 2.705, "LAK": 1.955}, {"member": "Ti", "note": "It takes the site In 24d, beside 6 O. Another site or form lies close, and the other methods might prefer it. "}, {"member": "Ga", "note": "It takes the site In 8b, beside 6 O. Another site or form lies close, and the other methods might prefer it.", "r²SCAN": 1.632, "TASK": 2.649, "LAK": 1.898}, {"member": "Ge", "note": "It takes the site In 8b, beside 6 O. Another site or form lies close, and the other methods might prefer it."}, {"member": "Se", "note": "It takes the site In 24d, beside 6 O. It lowers its site's symmetry to the point group 1. Another site or form lies close, and the other methods might prefer it. "}, {"member": "Y", "note": "It takes the site In 24d, beside 6 O. Another site or form lies close, and the other methods might prefer it. ", "r²SCAN": 1.7, "TASK": 2.719, "LAK": 1.969}, {"member": "Zr", "note": "It takes the site In 24d, beside 6 O. Another site or form lies close, and the other methods might prefer it. "}, {"member": "Nb", "note": "It takes the site In 24d, beside 6 O. In r²SCAN, TASK and LAK its effect on the Fermi level is uncertain."}, {"member": "Mo", "note": "It takes the site In 8b, beside 6 O. Another site or form lies close, and the other methods might prefer it. In r²SCAN, TASK and LAK it has a moment. In r²SCAN, TASK and LAK its own states pin the Fermi level, so its carriers are a rough estimate, which is very sensitive to its bonds and the k-mesh."}, {"member": "Sn", "note": "It takes the site In 8b, beside 6 O. Another site or form lies close, and the other methods might prefer it."}, {"member": "Sb", "note": "It takes the site In 8b, beside 6 O. In r²SCAN, TASK and LAK its effect on the Fermi level is uncertain."}, {"member": "La", "note": "It takes the site In 24d, beside 6 O. Another site or form lies close, and the other methods might prefer it. ", "r²SCAN": 1.701, "TASK": 2.714, "LAK": 1.965}, {"member": "Lu", "note": "It takes the site In 24d, beside 6 O. Another site or form lies close, and the other methods might prefer it. ", "r²SCAN": 1.69, "TASK": 2.71, "LAK": 1.958}, {"member": "Hf", "note": "It takes the site In 24d, beside 6 O. Another site or form lies close, and the other methods might prefer it. "}, {"member": "Ta", "note": "It takes the site In 24d, beside 6 O. Another site or form lies close, and the other methods might prefer it. "}, {"member": "W", "note": "It takes the site In 24d, beside 6 O. Another site or form lies close, and the other methods might prefer it. In r²SCAN, TASK and LAK it has a moment. In TASK its own states pin the Fermi level, so its carriers are a rough estimate, which is very sensitive to its bonds and the k-mesh."}, {"member": "Tl", "note": "It takes the site In 24d, beside 6 O. Another site or form lies close, and the other methods might prefer it. In r²SCAN, TASK and LAK other states lie between the host's edges, so the cell's own gap is narrower.", "r²SCAN": 1.557, "TASK": 2.544, "LAK": 1.822}, {"member": "Pb", "note": "It takes the site In 24d, beside 6 O. Another site or form lies close, and the other methods might prefer it. In TASK its carriers are neither clearly free nor clearly bound. In r²SCAN and LAK its effect on the Fermi level is uncertain. In TASK a band edge isn't well defined. In r²SCAN and LAK it mixes so much with the band that its mass is rough."}, {"member": "Bi", "note": "It takes the site In 8b, beside 6 O. Another site or form lies close, and the other methods might prefer it. In r²SCAN and LAK a band edge isn't well defined. In TASK other states lie between the host's edges, so the cell's own gap is narrower.", "r²SCAN": 0.947, "TASK": 1.744, "LAK": 1.139}], "agreement": {"margin": 0.01, "all methods": {"on_each_member's_sign": {"agree": 9, "disagree": 0}, "on_each_pair's_order": {"agree": 30, "disagree": 0, "too_close_to_tell": 6}}, "TASK against r²SCAN": {"on_each_member's_sign": {"agree": 9, "disagree": 0}, "on_each_pair's_order": {"agree": 30, "disagree": 0, "too_close_to_tell": 6}, "mean_difference": 0.986, "mean_absolute_difference_as_percent_of_the_mean_size": 64.2, "mean_absolute_difference_in_changes_between_members_as_percent_of_their_mean_size": 23.3}, "LAK against r²SCAN": {"on_each_member's_sign": {"agree": 9, "disagree": 0}, "on_each_pair's_order": {"agree": 30, "disagree": 0, "too_close_to_tell": 6}, "mean_difference": 0.252, "mean_absolute_difference_as_percent_of_the_mean_size": 16.4, "mean_absolute_difference_in_changes_between_members_as_percent_of_their_mean_size": 10.2}}}, {"quantity": "the change in the gap between the host's band edges, at the undoped lattice, in eV", "methods_and_checks": ["Plane-wave PAW calculations in VASP 6.6.1 (our patched build) of ordered supercells with the undoped lattice, on r²SCAN's structures (with rVV10 in a layered host), with no spin–orbit coupling. Our own script unfolds their bands onto the host's. None of these functionals has the carriers' dynamical screening, which narrows a real doped crystal's gap, and only the hybrid has part of their exchange. The gap's narrowing by carriers missed our check: for Si in β-Ga₂O₃ and Zn in GaAs, HSE06 gave only about 12% of that inferred from measurements, and the meta-GGAs about 5%. For 11 isovalent dopants in tetrahedral hosts and In₂O₃, HSE06's change of gap, with the lattice free, always had the measured sign, and a median error of 0.02 eV, or 18% (15 to 34% in the meta-GGAs). It missed our check on the differences between one host's dopants. The array's shape matters. For 147 dopants in two shapes of cell, scaled to one concentration, r²SCAN's change of gap differed by a median of 0.012 eV (28% of it), and for one in ten by over 0.04 eV, or more than its own size. The edges are the host's own, at 0.19 of the way from Γ to H and at Γ, and each is the mean of any states that the dopant splits, at one k-point of the cell. Its own states, a split-off one or another valley may lie further into the gap."], "members": [{"member": "B", "note": "It takes the site In 24d, beside 6 O. It lowers its site's symmetry to the point group 1. Another site or form lies close, and the other methods might prefer it. In r²SCAN, TASK and LAK other states lie between the host's edges, so the cell's own gap is narrower.", "r²SCAN": 0.003, "TASK": -0.003, "LAK": -0.008}, {"member": "Al", "note": "It takes the site In 8b, beside 6 O. Another site or form lies close, and the other methods might prefer it.", "r²SCAN": 0.0, "TASK": 0.0, "LAK": -0.005}, {"member": "Si", "note": "It takes the site In 8b, beside 6 O. Another site or form lies close, and the other methods might prefer it.", "r²SCAN": -0.046, "TASK": -0.064, "LAK": -0.048}, {"member": "P", "note": "It takes the site In 24d, beside 6 O. ", "r²SCAN": -0.054, "TASK": -0.092, "LAK": -0.053}, {"member": "Sc", "note": "It takes the site In 24d, beside 6 O. Another site or form lies close, and the other methods might prefer it. ", "r²SCAN": 0.048, "TASK": 0.047, "LAK": 0.045}, {"member": "Ti", "note": "It takes the site In 24d, beside 6 O. Another site or form lies close, and the other methods might prefer it. ", "r²SCAN": 0.035, "TASK": 0.017, "LAK": 0.039}, {"member": "Ga", "note": "It takes the site In 8b, beside 6 O. Another site or form lies close, and the other methods might prefer it.", "r²SCAN": -0.013, "TASK": -0.014, "LAK": -0.016}, {"member": "Ge", "note": "It takes the site In 8b, beside 6 O. Another site or form lies close, and the other methods might prefer it.", "r²SCAN": -0.053, "TASK": -0.074, "LAK": -0.052}, {"member": "Se", "note": "It takes the site In 24d, beside 6 O. It lowers its site's symmetry to the point group 1. Another site or form lies close, and the other methods might prefer it. ", "r²SCAN": 0.088, "TASK": 0.027, "LAK": 0.077}, {"member": "Y", "note": "It takes the site In 24d, beside 6 O. Another site or form lies close, and the other methods might prefer it. ", "r²SCAN": 0.057, "TASK": 0.056, "LAK": 0.055}, {"member": "Zr", "note": "It takes the site In 24d, beside 6 O. Another site or form lies close, and the other methods might prefer it. ", "r²SCAN": 0.046, "TASK": 0.03, "LAK": 0.049}, {"member": "Nb", "note": "It takes the site In 24d, beside 6 O. In r²SCAN, TASK and LAK its effect on the Fermi level is uncertain.", "r²SCAN": 0.031, "TASK": 0.001, "LAK": 0.036}, {"member": "Mo", "note": "It takes the site In 8b, beside 6 O. Another site or form lies close, and the other methods might prefer it. In r²SCAN, TASK and LAK it has a moment. In r²SCAN, TASK and LAK its own states pin the Fermi level, so its carriers are a rough estimate, which is very sensitive to its bonds and the k-mesh.", "r²SCAN": 0.041, "TASK": 0.074, "LAK": 0.041}, {"member": "Sn", "note": "It takes the site In 8b, beside 6 O. Another site or form lies close, and the other methods might prefer it.", "r²SCAN": -0.033, "TASK": -0.054, "LAK": -0.028}, {"member": "Sb", "note": "It takes the site In 8b, beside 6 O. In r²SCAN, TASK and LAK its effect on the Fermi level is uncertain.", "r²SCAN": -0.099, "TASK": -0.141, "LAK": -0.092}, {"member": "La", "note": "It takes the site In 24d, beside 6 O. Another site or form lies close, and the other methods might prefer it. ", "r²SCAN": 0.068, "TASK": 0.066, "LAK": 0.067}, {"member": "Lu", "note": "It takes the site In 24d, beside 6 O. Another site or form lies close, and the other methods might prefer it. ", "r²SCAN": 0.048, "TASK": 0.048, "LAK": 0.045}, {"member": "Hf", "note": "It takes the site In 24d, beside 6 O. Another site or form lies close, and the other methods might prefer it. ", "r²SCAN": 0.036, "TASK": 0.021, "LAK": 0.039}, {"member": "Ta", "note": "It takes the site In 24d, beside 6 O. Another site or form lies close, and the other methods might prefer it. ", "r²SCAN": 0.021, "TASK": -0.011, "LAK": 0.026}, {"member": "W", "note": "It takes the site In 24d, beside 6 O. Another site or form lies close, and the other methods might prefer it. In r²SCAN, TASK and LAK it has a moment. In TASK its own states pin the Fermi level, so its carriers are a rough estimate, which is very sensitive to its bonds and the k-mesh.", "r²SCAN": 0.01, "TASK": 0.003, "LAK": 0.011}, {"member": "Tl", "note": "It takes the site In 24d, beside 6 O. Another site or form lies close, and the other methods might prefer it. In r²SCAN, TASK and LAK other states lie between the host's edges, so the cell's own gap is narrower.", "r²SCAN": -0.039, "TASK": -0.07, "LAK": -0.043}, {"member": "Pb", "note": "It takes the site In 24d, beside 6 O. Another site or form lies close, and the other methods might prefer it. In TASK its carriers are neither clearly free nor clearly bound. In r²SCAN and LAK its effect on the Fermi level is uncertain. In TASK a band edge isn't well defined. In r²SCAN and LAK it mixes so much with the band that its mass is rough.", "r²SCAN": -0.127, "LAK": -0.137}, {"member": "Bi", "note": "It takes the site In 8b, beside 6 O. Another site or form lies close, and the other methods might prefer it. In r²SCAN and LAK a band edge isn't well defined. In TASK other states lie between the host's edges, so the cell's own gap is narrower.", "TASK": 0.177}], "agreement": {"margin": 0.01, "all methods": {"on_each_member's_sign": {"agree": 17, "disagree": 1, "too_close_to_tell": 4}, "on_each_pair's_order": {"agree": 177, "disagree": 8, "too_close_to_tell": 46}}, "TASK against r²SCAN": {"on_each_member's_sign": {"agree": 16, "disagree": 1, "too_close_to_tell": 4}, "on_each_pair's_order": {"agree": 166, "disagree": 8, "too_close_to_tell": 36}, "mean_difference": -0.0156, "mean_absolute_difference_as_percent_of_the_mean_size": 45.3, "mean_absolute_difference_in_changes_between_members_as_percent_of_their_mean_size": 39.6}, "LAK against r²SCAN": {"on_each_member's_sign": {"agree": 19, "disagree": 0, "too_close_to_tell": 3}, "on_each_pair's_order": {"agree": 195, "disagree": 0, "too_close_to_tell": 36}, "mean_difference": -0.000909, "mean_absolute_difference_as_percent_of_the_mean_size": 9.0, "mean_absolute_difference_in_changes_between_members_as_percent_of_their_mean_size": 9.4}}}, {"quantity": "the change in the gap once the lattice is free, in eV", "methods_and_checks": ["Plane-wave PAW calculations in VASP 6.6.1 (our patched build) of ordered supercells with the undoped lattice, on r²SCAN's structures (with rVV10 in a layered host), with no spin–orbit coupling. Our own script unfolds their bands onto the host's. None of these functionals has the carriers' dynamical screening, which narrows a real doped crystal's gap, and only the hybrid has part of their exchange. The gap's narrowing by carriers missed our check: for Si in β-Ga₂O₃ and Zn in GaAs, HSE06 gave only about 12% of that inferred from measurements, and the meta-GGAs about 5%. For 11 isovalent dopants in tetrahedral hosts and In₂O₃, HSE06's change of gap, with the lattice free, always had the measured sign, and a median error of 0.02 eV, or 18% (15 to 34% in the meta-GGAs). It missed our check on the differences between one host's dopants. The array's shape matters. For 147 dopants in two shapes of cell, scaled to one concentration, r²SCAN's change of gap differed by a median of 0.012 eV (28% of it), and for one in ten by over 0.04 eV, or more than its own size. The edges are the host's own, at 0.19 of the way from Γ to H and at Γ, and each is the mean of any states that the dopant splits, at one k-point of the cell. Its own states, a split-off one or another valley may lie further into the gap. To that is added the undoped host's change of gap, in r²SCAN, under the strain that would free the doped cell."], "members": [{"member": "B", "note": "It takes the site In 24d, beside 6 O. It lowers its site's symmetry to the point group 1. Another site or form lies close, and the other methods might prefer it. In r²SCAN, TASK and LAK other states lie between the host's edges, so the cell's own gap is narrower.", "r²SCAN": 0.017, "TASK": 0.012, "LAK": 0.007}, {"member": "Al", "note": "It takes the site In 8b, beside 6 O. Another site or form lies close, and the other methods might prefer it.", "r²SCAN": 0.033, "TASK": 0.033, "LAK": 0.028}, {"member": "Si", "note": "It takes the site In 8b, beside 6 O. Another site or form lies close, and the other methods might prefer it.", "r²SCAN": -0.016, "TASK": -0.035, "LAK": -0.018}, {"member": "P", "note": "It takes the site In 24d, beside 6 O. ", "r²SCAN": -0.07, "TASK": -0.108, "LAK": -0.069}, {"member": "Sc", "note": "It takes the site In 24d, beside 6 O. Another site or form lies close, and the other methods might prefer it. ", "r²SCAN": 0.054, "TASK": 0.054, "LAK": 0.051}, {"member": "Ti", "note": "It takes the site In 24d, beside 6 O. Another site or form lies close, and the other methods might prefer it. ", "r²SCAN": 0.041, "TASK": 0.023, "LAK": 0.045}, {"member": "Ga", "note": "It takes the site In 8b, beside 6 O. Another site or form lies close, and the other methods might prefer it.", "r²SCAN": 0.01, "TASK": 0.009, "LAK": 0.007}, {"member": "Ge", "note": "It takes the site In 8b, beside 6 O. Another site or form lies close, and the other methods might prefer it.", "r²SCAN": -0.038, "TASK": -0.06, "LAK": -0.037}, {"member": "Se", "note": "It takes the site In 24d, beside 6 O. It lowers its site's symmetry to the point group 1. Another site or form lies close, and the other methods might prefer it. ", "r²SCAN": 0.072, "TASK": 0.011, "LAK": 0.061}, {"member": "Y", "note": "It takes the site In 24d, beside 6 O. Another site or form lies close, and the other methods might prefer it. ", "r²SCAN": 0.044, "TASK": 0.044, "LAK": 0.042}, {"member": "Zr", "note": "It takes the site In 24d, beside 6 O. Another site or form lies close, and the other methods might prefer it. ", "r²SCAN": 0.033, "TASK": 0.017, "LAK": 0.037}, {"member": "Nb", "note": "It takes the site In 24d, beside 6 O. In r²SCAN, TASK and LAK its effect on the Fermi level is uncertain.", "r²SCAN": 0.01, "TASK": -0.02, "LAK": 0.016}, {"member": "Mo", "note": "It takes the site In 8b, beside 6 O. Another site or form lies close, and the other methods might prefer it. In r²SCAN, TASK and LAK it has a moment. In r²SCAN, TASK and LAK its own states pin the Fermi level, so its carriers are a rough estimate, which is very sensitive to its bonds and the k-mesh.", "r²SCAN": 0.042, "TASK": 0.076, "LAK": 0.043}, {"member": "Sn", "note": "It takes the site In 8b, beside 6 O. Another site or form lies close, and the other methods might prefer it.", "r²SCAN": -0.042, "TASK": -0.063, "LAK": -0.037}, {"member": "Sb", "note": "It takes the site In 8b, beside 6 O. In r²SCAN, TASK and LAK its effect on the Fermi level is uncertain.", "r²SCAN": -0.12, "TASK": -0.161, "LAK": -0.113}, {"member": "La", "note": "It takes the site In 24d, beside 6 O. Another site or form lies close, and the other methods might prefer it. ", "r²SCAN": 0.035, "TASK": 0.033, "LAK": 0.034}, {"member": "Lu", "note": "It takes the site In 24d, beside 6 O. Another site or form lies close, and the other methods might prefer it. ", "r²SCAN": 0.044, "TASK": 0.044, "LAK": 0.042}, {"member": "Hf", "note": "It takes the site In 24d, beside 6 O. Another site or form lies close, and the other methods might prefer it. ", "r²SCAN": 0.027, "TASK": 0.012, "LAK": 0.03}, {"member": "Ta", "note": "It takes the site In 24d, beside 6 O. Another site or form lies close, and the other methods might prefer it. ", "r²SCAN": 0.001, "TASK": -0.032, "LAK": 0.006}, {"member": "W", "note": "It takes the site In 24d, beside 6 O. Another site or form lies close, and the other methods might prefer it. In r²SCAN, TASK and LAK it has a moment. In TASK its own states pin the Fermi level, so its carriers are a rough estimate, which is very sensitive to its bonds and the k-mesh.", "r²SCAN": -0.011, "TASK": -0.018, "LAK": -0.01}, {"member": "Tl", "note": "It takes the site In 24d, beside 6 O. Another site or form lies close, and the other methods might prefer it. In r²SCAN, TASK and LAK other states lie between the host's edges, so the cell's own gap is narrower.", "r²SCAN": -0.051, "TASK": -0.082, "LAK": -0.055}, {"member": "Pb", "note": "It takes the site In 24d, beside 6 O. Another site or form lies close, and the other methods might prefer it. In TASK its carriers are neither clearly free nor clearly bound. In r²SCAN and LAK its effect on the Fermi level is uncertain. In TASK a band edge isn't well defined. In r²SCAN and LAK it mixes so much with the band that its mass is rough.", "r²SCAN": -0.149, "LAK": -0.16}, {"member": "Bi", "note": "It takes the site In 8b, beside 6 O. Another site or form lies close, and the other methods might prefer it. In r²SCAN and LAK a band edge isn't well defined. In TASK other states lie between the host's edges, so the cell's own gap is narrower.", "TASK": 0.152}], "agreement": {"margin": 0.01, "all methods": {"on_each_member's_sign": {"agree": 17, "disagree": 1, "too_close_to_tell": 4}, "on_each_pair's_order": {"agree": 178, "disagree": 9, "too_close_to_tell": 44}}, "TASK against r²SCAN": {"on_each_member's_sign": {"agree": 18, "disagree": 0, "too_close_to_tell": 3}, "on_each_pair's_order": {"agree": 161, "disagree": 9, "too_close_to_tell": 40}, "mean_difference": -0.0155, "mean_absolute_difference_as_percent_of_the_mean_size": 48.6, "mean_absolute_difference_in_changes_between_members_as_percent_of_their_mean_size": 42.5}, "LAK against r²SCAN": {"on_each_member's_sign": {"agree": 17, "disagree": 0, "too_close_to_tell": 5}, "on_each_pair's_order": {"agree": 194, "disagree": 0, "too_close_to_tell": 37}, "mean_difference": -0.000727, "mean_absolute_difference_as_percent_of_the_mean_size": 9.6, "mean_absolute_difference_in_changes_between_members_as_percent_of_their_mean_size": 9.7}}}, {"quantity": "the lattice's mean linear strain over the dopants' density, in Å³", "methods_and_checks": [{"for": ["B", "Al", "Si", "P", "Sc", "Ti", "Ga", "Ge", "Se", "Y", "Zr", "Nb", "Sn", "Sb", "La", "Lu", "Hf", "Ta", "W", "Tl", "Pb", "Bi"], "about": "r²SCAN in VASP 6.6.1 (our patched build): the stress of an ordered supercell, relaxed at the undoped lattice, over the host's stiffness. Against measured lattices, for 17 dopants in Si, Ge, diamond, GaAs, GaSb and two oxides, the median error in the strain over the dopants' density was 0.25 Å³, or 9%, with every sign right, which passed our check. In those oxides, Nb's in SrTiO₃ was 1% too large, and Sn's in In₂O₃ 37% too small. It has no layered host."}, {"for": ["Mo"], "about": "r²SCAN in VASP 6.6.1 (our patched build): the stress of an ordered supercell, relaxed at the undoped lattice, over the host's stiffness. Against measured lattices, for 17 dopants in Si, Ge, diamond, GaAs, GaSb and two oxides, the median error in the strain over the dopants' density was 0.25 Å³, or 9%, with every sign right, which passed our check. In those oxides, Nb's in SrTiO₃ was 1% too large, and Sn's in In₂O₃ 37% too small. It has no layered host. "}], "members": [{"member": "B", "note": "It takes the site In 24d, beside 6 O. It lowers its site's symmetry to the point group 1. Another site or form lies close, and the other methods might prefer it. In r²SCAN, TASK and LAK other states lie between the host's edges, so the cell's own gap is narrower.", "r²SCAN": -1.78}, {"member": "Al", "note": "It takes the site In 8b, beside 6 O. Another site or form lies close, and the other methods might prefer it.", "r²SCAN": -4.04}, {"member": "Si", "note": "It takes the site In 8b, beside 6 O. Another site or form lies close, and the other methods might prefer it.", "r²SCAN": -3.65}, {"member": "P", "note": "It takes the site In 24d, beside 6 O. ", "r²SCAN": 1.95}, {"member": "Sc", "note": "It takes the site In 24d, beside 6 O. Another site or form lies close, and the other methods might prefer it. ", "r²SCAN": -0.84}, {"member": "Ti", "note": "It takes the site In 24d, beside 6 O. Another site or form lies close, and the other methods might prefer it. ", "r²SCAN": -0.81}, {"member": "Ga", "note": "It takes the site In 8b, beside 6 O. Another site or form lies close, and the other methods might prefer it.", "r²SCAN": -2.79}, {"member": "Ge", "note": "It takes the site In 8b, beside 6 O. Another site or form lies close, and the other methods might prefer it.", "r²SCAN": -1.78}, {"member": "Se", "note": "It takes the site In 24d, beside 6 O. It lowers its site's symmetry to the point group 1. Another site or form lies close, and the other methods might prefer it. ", "r²SCAN": 1.97}, {"member": "Y", "note": "It takes the site In 24d, beside 6 O. Another site or form lies close, and the other methods might prefer it. ", "r²SCAN": 1.57}, {"member": "Zr", "note": "It takes the site In 24d, beside 6 O. Another site or form lies close, and the other methods might prefer it. ", "r²SCAN": 1.56}, {"member": "Nb", "note": "It takes the site In 24d, beside 6 O. In r²SCAN, TASK and LAK its effect on the Fermi level is uncertain.", "r²SCAN": 2.51}, {"member": "Mo", "note": "It takes the site In 8b, beside 6 O. Another site or form lies close, and the other methods might prefer it. In r²SCAN, TASK and LAK it has a moment. In r²SCAN, TASK and LAK its own states pin the Fermi level, so its carriers are a rough estimate, which is very sensitive to its bonds and the k-mesh.", "r²SCAN": -0.21}, {"member": "Sn", "note": "It takes the site In 8b, beside 6 O. Another site or form lies close, and the other methods might prefer it.", "r²SCAN": 1.11}, {"member": "Sb", "note": "It takes the site In 8b, beside 6 O. In r²SCAN, TASK and LAK its effect on the Fermi level is uncertain.", "r²SCAN": 2.54}, {"member": "La", "note": "It takes the site In 24d, beside 6 O. Another site or form lies close, and the other methods might prefer it. ", "r²SCAN": 4.02}, {"member": "Lu", "note": "It takes the site In 24d, beside 6 O. Another site or form lies close, and the other methods might prefer it. ", "r²SCAN": 0.45}, {"member": "Hf", "note": "It takes the site In 24d, beside 6 O. Another site or form lies close, and the other methods might prefer it. ", "r²SCAN": 1.09}, {"member": "Ta", "note": "It takes the site In 24d, beside 6 O. Another site or form lies close, and the other methods might prefer it. ", "r²SCAN": 2.52}, {"member": "W", "note": "It takes the site In 24d, beside 6 O. Another site or form lies close, and the other methods might prefer it. In r²SCAN, TASK and LAK it has a moment. In TASK its own states pin the Fermi level, so its carriers are a rough estimate, which is very sensitive to its bonds and the k-mesh.", "r²SCAN": 2.6}, {"member": "Tl", "note": "It takes the site In 24d, beside 6 O. Another site or form lies close, and the other methods might prefer it. In r²SCAN, TASK and LAK other states lie between the host's edges, so the cell's own gap is narrower.", "r²SCAN": 1.45}, {"member": "Pb", "note": "It takes the site In 24d, beside 6 O. Another site or form lies close, and the other methods might prefer it. In TASK its carriers are neither clearly free nor clearly bound. In r²SCAN and LAK its effect on the Fermi level is uncertain. In TASK a band edge isn't well defined. In r²SCAN and LAK it mixes so much with the band that its mass is rough.", "r²SCAN": 2.73}, {"member": "Bi", "note": "It takes the site In 8b, beside 6 O. Another site or form lies close, and the other methods might prefer it. In r²SCAN and LAK a band edge isn't well defined. In TASK other states lie between the host's edges, so the cell's own gap is narrower.", "r²SCAN": 3.14}]}, {"quantity": "the scattering potential for electrons, in eV Å³", "methods_and_checks": ["Plane-wave PAW calculations in VASP 6.6.1 (our patched build) of ordered supercells with the undoped lattice, on r²SCAN's structures (with rVV10 in a layered host), with no spin–orbit coupling. Our own script unfolds their bands onto the host's. The array folds host states near the conduction edge onto each other, and the dopant's self-consistent potential mixes them. The scattering potential is the root-mean-square matrix element between those that first become nearly level, about 0.99 eV from the edge and 0.54 Å⁻¹ apart, times the cell's volume. Where a second band is nearly level at the same wavevector, the mean includes the element with it too, which may be zero by symmetry. In the Born approximation the rate of scattering between them goes as its square. It isn't a mobility, and says nothing of scattering between other states. It's left out where the dopant mixes them strongly with further levels. It hasn't been checked against measurements."], "members": [{"member": "B", "note": "It takes the site In 24d, beside 6 O. It lowers its site's symmetry to the point group 1. Another site or form lies close, and the other methods might prefer it. In r²SCAN, TASK and LAK other states lie between the host's edges, so the cell's own gap is narrower.", "r²SCAN": 110.0, "TASK": 120.0, "LAK": 110.0}, {"member": "Al", "note": "It takes the site In 8b, beside 6 O. Another site or form lies close, and the other methods might prefer it.", "r²SCAN": 37.0, "TASK": 45.0, "LAK": 38.0}, {"member": "Si", "note": "It takes the site In 8b, beside 6 O. Another site or form lies close, and the other methods might prefer it.", "r²SCAN": 8.0, "TASK": 7.0, "LAK": 5.0}, {"member": "P", "note": "It takes the site In 24d, beside 6 O. ", "r²SCAN": 21.0, "TASK": 16.0, "LAK": 14.0}, {"member": "Sc", "note": "It takes the site In 24d, beside 6 O. Another site or form lies close, and the other methods might prefer it. ", "r²SCAN": 67.0, "TASK": 76.0, "LAK": 66.0}, {"member": "Ti", "note": "It takes the site In 24d, beside 6 O. Another site or form lies close, and the other methods might prefer it. ", "r²SCAN": 83.0, "TASK": 88.0, "LAK": 80.0}, {"member": "Ga", "note": "It takes the site In 8b, beside 6 O. Another site or form lies close, and the other methods might prefer it.", "r²SCAN": 11.0, "TASK": 14.0, "LAK": 11.0}, {"member": "Ge", "note": "It takes the site In 8b, beside 6 O. Another site or form lies close, and the other methods might prefer it.", "r²SCAN": 39.0, "TASK": 54.0, "LAK": 41.0}, {"member": "Se", "note": "It takes the site In 24d, beside 6 O. It lowers its site's symmetry to the point group 1. Another site or form lies close, and the other methods might prefer it. ", "r²SCAN": 150.0, "TASK": 150.0, "LAK": 150.0}, {"member": "Y", "note": "It takes the site In 24d, beside 6 O. Another site or form lies close, and the other methods might prefer it. ", "r²SCAN": 56.0, "TASK": 65.0, "LAK": 55.0}, {"member": "Zr", "note": "It takes the site In 24d, beside 6 O. Another site or form lies close, and the other methods might prefer it. ", "r²SCAN": 56.0, "TASK": 57.0, "LAK": 53.0}, {"member": "Nb", "note": "It takes the site In 24d, beside 6 O. In r²SCAN, TASK and LAK its effect on the Fermi level is uncertain.", "r²SCAN": 66.0, "TASK": 69.0, "LAK": 62.0}, {"member": "Mo", "note": "It takes the site In 8b, beside 6 O. Another site or form lies close, and the other methods might prefer it. In r²SCAN, TASK and LAK it has a moment. In r²SCAN, TASK and LAK its own states pin the Fermi level, so its carriers are a rough estimate, which is very sensitive to its bonds and the k-mesh.", "r²SCAN": 50.0, "TASK": 74.0, "LAK": 60.0}, {"member": "Sn", "note": "It takes the site In 8b, beside 6 O. Another site or form lies close, and the other methods might prefer it.", "r²SCAN": 46.0, "TASK": 67.0, "LAK": 47.0}, {"member": "Sb", "note": "It takes the site In 8b, beside 6 O. In r²SCAN, TASK and LAK its effect on the Fermi level is uncertain.", "r²SCAN": 160.0, "TASK": 230.0, "LAK": 160.0}, {"member": "La", "note": "It takes the site In 24d, beside 6 O. Another site or form lies close, and the other methods might prefer it. ", "r²SCAN": 52.0, "TASK": 58.0, "LAK": 50.0}, {"member": "Lu", "note": "It takes the site In 24d, beside 6 O. Another site or form lies close, and the other methods might prefer it. ", "r²SCAN": 53.0, "TASK": 61.0, "LAK": 52.0}, {"member": "Hf", "note": "It takes the site In 24d, beside 6 O. Another site or form lies close, and the other methods might prefer it. ", "r²SCAN": 47.0, "TASK": 48.0, "LAK": 44.0}, {"member": "Ta", "note": "It takes the site In 24d, beside 6 O. Another site or form lies close, and the other methods might prefer it. ", "r²SCAN": 47.0, "TASK": 43.0, "LAK": 41.0}, {"member": "W", "note": "It takes the site In 24d, beside 6 O. Another site or form lies close, and the other methods might prefer it. In r²SCAN, TASK and LAK it has a moment. In TASK its own states pin the Fermi level, so its carriers are a rough estimate, which is very sensitive to its bonds and the k-mesh.", "r²SCAN": 58.0, "LAK": 52.0}, {"member": "Tl", "note": "It takes the site In 24d, beside 6 O. Another site or form lies close, and the other methods might prefer it. In r²SCAN, TASK and LAK other states lie between the host's edges, so the cell's own gap is narrower.", "r²SCAN": 93.0, "TASK": 190.0, "LAK": 110.0}, {"member": "Bi", "note": "It takes the site In 8b, beside 6 O. Another site or form lies close, and the other methods might prefer it. In r²SCAN and LAK a band edge isn't well defined. In TASK other states lie between the host's edges, so the cell's own gap is narrower.", "TASK": 160.0}], "agreement": {"margin": 10.0, "all methods": {"on_each_member's_sign": {"agree": 20, "disagree": 0, "too_close_to_tell": 1}, "on_each_pair's_order": {"agree": 148, "disagree": 2, "too_close_to_tell": 60}}, "TASK against r²SCAN": {"on_each_member's_sign": {"agree": 19, "disagree": 0, "too_close_to_tell": 1}, "on_each_pair's_order": {"agree": 137, "disagree": 2, "too_close_to_tell": 51}, "mean_difference": 14.0, "mean_absolute_difference_as_percent_of_the_mean_size": 24.0, "mean_absolute_difference_in_changes_between_members_as_percent_of_their_mean_size": 50.9}, "LAK against r²SCAN": {"on_each_member's_sign": {"agree": 20, "disagree": 0, "too_close_to_tell": 1}, "on_each_pair's_order": {"agree": 153, "disagree": 0, "too_close_to_tell": 57}, "mean_difference": -0.429, "mean_absolute_difference_as_percent_of_the_mean_size": 5.4, "mean_absolute_difference_in_changes_between_members_as_percent_of_their_mean_size": 12.5}}}, {"quantity": "the Fermi level's depth into the conduction band, in eV", "methods_and_checks": ["Plane-wave PAW calculations in VASP 6.6.1 (our patched build) of ordered supercells with the undoped lattice, on r²SCAN's structures (with rVV10 in a layered host), with no spin–orbit coupling. Our own script unfolds their bands onto the host's. The rise of the absorption edge, or of the Fermi level over the valence edge, missed our check: for 10 donors in oxides and GaN, HSE06's was always above the measured one, by a median of 0.24 eV, or 82%, and the meta-GGAs' by 0.23 to 0.29 eV. It had the right order in 39 of the 41 pairs of one lab's samples that differ by over 0.05 eV. Between two shapes of cell, for 120 donors and acceptors in r²SCAN, the dopant's effect on the Fermi level differed by a median of 0.006 eV (2% of its depth), and for one in ten by over 0.04 eV (9%). Its effect on the mass differed by under 4% of the mass for nine in ten."], "members": [{"member": "Si", "note": "It takes the site In 8b, beside 6 O. Another site or form lies close, and the other methods might prefer it.", "r²SCAN": 0.845, "TASK": 0.759, "LAK": 0.814}, {"member": "P", "note": "It takes the site In 24d, beside 6 O. ", "r²SCAN": 1.192, "TASK": 1.098, "LAK": 1.154}, {"member": "Ti", "note": "It takes the site In 24d, beside 6 O. Another site or form lies close, and the other methods might prefer it. ", "r²SCAN": 0.821, "TASK": 0.736, "LAK": 0.791}, {"member": "Ge", "note": "It takes the site In 8b, beside 6 O. Another site or form lies close, and the other methods might prefer it.", "r²SCAN": 0.847, "TASK": 0.759, "LAK": 0.814}, {"member": "Se", "note": "It takes the site In 24d, beside 6 O. It lowers its site's symmetry to the point group 1. Another site or form lies close, and the other methods might prefer it. ", "r²SCAN": 0.77, "TASK": 0.715, "LAK": 0.748}, {"member": "Zr", "note": "It takes the site In 24d, beside 6 O. Another site or form lies close, and the other methods might prefer it. ", "r²SCAN": 0.825, "TASK": 0.744, "LAK": 0.795}, {"member": "Nb", "note": "It takes the site In 24d, beside 6 O. In r²SCAN, TASK and LAK its effect on the Fermi level is uncertain.", "r²SCAN": 1.181, "TASK": 1.087, "LAK": 1.144}, {"member": "Mo", "note": "It takes the site In 8b, beside 6 O. Another site or form lies close, and the other methods might prefer it. In r²SCAN, TASK and LAK it has a moment. In r²SCAN, TASK and LAK its own states pin the Fermi level, so its carriers are a rough estimate, which is very sensitive to its bonds and the k-mesh.", "r²SCAN": 0.487, "TASK": 0.167, "LAK": 0.41}, {"member": "Sn", "note": "It takes the site In 8b, beside 6 O. Another site or form lies close, and the other methods might prefer it.", "r²SCAN": 0.844, "TASK": 0.757, "LAK": 0.812}, {"member": "Sb", "note": "It takes the site In 8b, beside 6 O. In r²SCAN, TASK and LAK its effect on the Fermi level is uncertain.", "r²SCAN": 1.188, "TASK": 1.085, "LAK": 1.152}, {"member": "Hf", "note": "It takes the site In 24d, beside 6 O. Another site or form lies close, and the other methods might prefer it. ", "r²SCAN": 0.83, "TASK": 0.747, "LAK": 0.799}, {"member": "Ta", "note": "It takes the site In 24d, beside 6 O. Another site or form lies close, and the other methods might prefer it. ", "r²SCAN": 1.188, "TASK": 1.097, "LAK": 1.152}, {"member": "W", "note": "It takes the site In 24d, beside 6 O. Another site or form lies close, and the other methods might prefer it. In r²SCAN, TASK and LAK it has a moment. In TASK its own states pin the Fermi level, so its carriers are a rough estimate, which is very sensitive to its bonds and the k-mesh.", "r²SCAN": 1.187, "TASK": 0.959, "LAK": 1.152}, {"member": "Pb", "note": "It takes the site In 24d, beside 6 O. Another site or form lies close, and the other methods might prefer it. In TASK its carriers are neither clearly free nor clearly bound. In r²SCAN and LAK its effect on the Fermi level is uncertain. In TASK a band edge isn't well defined. In r²SCAN and LAK it mixes so much with the band that its mass is rough.", "r²SCAN": 0.719, "LAK": 0.666}], "agreement": {"margin": 0.03, "all methods": {"on_each_member's_sign": {"agree": 14, "disagree": 0}, "on_each_pair's_order": {"agree": 64, "disagree": 0, "too_close_to_tell": 27}}, "LAK against r²SCAN": {"on_each_member's_sign": {"agree": 14, "disagree": 0}, "on_each_pair's_order": {"agree": 66, "disagree": 0, "too_close_to_tell": 25}, "mean_difference": -0.0372, "mean_absolute_difference_as_percent_of_the_mean_size": 4.0, "mean_absolute_difference_in_changes_between_members_as_percent_of_their_mean_size": 5.0}, "TASK against r²SCAN": {"on_each_member's_sign": {"agree": 13, "disagree": 0}, "on_each_pair's_order": {"agree": 51, "disagree": 0, "too_close_to_tell": 27}, "mean_difference": -0.115, "mean_absolute_difference_as_percent_of_the_mean_size": 12.2, "mean_absolute_difference_in_changes_between_members_as_percent_of_their_mean_size": 25.6}}}, {"quantity": "the electrons' optical mass, in free electron masses", "methods_and_checks": ["Plane-wave PAW calculations in VASP 6.6.1 (our patched build) of ordered supercells with the undoped lattice, on r²SCAN's structures (with rVV10 in a layered host), with no spin–orbit coupling. Our own script unfolds their bands onto the host's. The masses missed our check against measured plasma energies: for 10 pairs of host and dopant, HSE06's median error was 32%, and the meta-GGAs' 19 to 34%. In HSE06, Mo in In₂O₃ got no mass, and counts as a miss. P in Ge was within 1%, Sn in In₂O₃ about 10% too light, C in GaAs 45% too heavy, and Nb in SrTiO₃ 65% too light. Two labs' masses for Al in ZnO themselves differ by a factor of 1.8. Between two shapes of cell, for 120 donors and acceptors in r²SCAN, the dopant's effect on the Fermi level differed by a median of 0.006 eV (2% of its depth), and for one in ten by over 0.04 eV (9%). Its effect on the mass differed by under 4% of the mass for nine in ten."], "members": [{"member": "Si", "note": "It takes the site In 8b, beside 6 O. Another site or form lies close, and the other methods might prefer it.", "r²SCAN": 0.33, "TASK": 0.346, "LAK": 0.335}, {"member": "P", "note": "It takes the site In 24d, beside 6 O. ", "r²SCAN": 0.392, "TASK": 0.396, "LAK": 0.394}, {"member": "Ti", "note": "It takes the site In 24d, beside 6 O. Another site or form lies close, and the other methods might prefer it. ", "r²SCAN": 0.338, "TASK": 0.36, "LAK": 0.344}, {"member": "Ge", "note": "It takes the site In 8b, beside 6 O. Another site or form lies close, and the other methods might prefer it.", "r²SCAN": 0.329, "TASK": 0.345, "LAK": 0.334}, {"member": "Se", "note": "It takes the site In 24d, beside 6 O. It lowers its site's symmetry to the point group 1. Another site or form lies close, and the other methods might prefer it. ", "r²SCAN": 0.342, "TASK": 0.356, "LAK": 0.347}, {"member": "Zr", "note": "It takes the site In 24d, beside 6 O. Another site or form lies close, and the other methods might prefer it. ", "r²SCAN": 0.334, "TASK": 0.35, "LAK": 0.34}, {"member": "Nb", "note": "It takes the site In 24d, beside 6 O. In r²SCAN, TASK and LAK its effect on the Fermi level is uncertain.", "r²SCAN": 0.396, "TASK": 0.412, "LAK": 0.401}, {"member": "Mo", "note": "It takes the site In 8b, beside 6 O. Another site or form lies close, and the other methods might prefer it. In r²SCAN, TASK and LAK it has a moment. In r²SCAN, TASK and LAK its own states pin the Fermi level, so its carriers are a rough estimate, which is very sensitive to its bonds and the k-mesh.", "r²SCAN": 0.285}, {"member": "Sn", "note": "It takes the site In 8b, beside 6 O. Another site or form lies close, and the other methods might prefer it.", "r²SCAN": 0.329, "TASK": 0.346, "LAK": 0.335}, {"member": "Sb", "note": "It takes the site In 8b, beside 6 O. In r²SCAN, TASK and LAK its effect on the Fermi level is uncertain.", "r²SCAN": 0.381, "TASK": 0.381, "LAK": 0.384}, {"member": "Hf", "note": "It takes the site In 24d, beside 6 O. Another site or form lies close, and the other methods might prefer it. ", "r²SCAN": 0.333, "TASK": 0.349, "LAK": 0.339}, {"member": "Ta", "note": "It takes the site In 24d, beside 6 O. Another site or form lies close, and the other methods might prefer it. ", "r²SCAN": 0.394, "TASK": 0.401, "LAK": 0.398}, {"member": "W", "note": "It takes the site In 24d, beside 6 O. Another site or form lies close, and the other methods might prefer it. In r²SCAN, TASK and LAK it has a moment. In TASK its own states pin the Fermi level, so its carriers are a rough estimate, which is very sensitive to its bonds and the k-mesh.", "r²SCAN": 0.397, "TASK": 0.387, "LAK": 0.402}, {"member": "Pb", "note": "It takes the site In 24d, beside 6 O. Another site or form lies close, and the other methods might prefer it. In TASK its carriers are neither clearly free nor clearly bound. In r²SCAN and LAK its effect on the Fermi level is uncertain. In TASK a band edge isn't well defined. In r²SCAN and LAK it mixes so much with the band that its mass is rough.", "r²SCAN": 0.426, "LAK": 0.455}], "agreement": {"margin": 0.03, "all methods": {"on_each_member's_sign": {"agree": 13, "disagree": 0}, "on_each_pair's_order": {"agree": 42, "disagree": 0, "too_close_to_tell": 36}}, "LAK against r²SCAN": {"on_each_member's_sign": {"agree": 13, "disagree": 0}, "on_each_pair's_order": {"agree": 45, "disagree": 0, "too_close_to_tell": 33}, "mean_difference": 0.00669, "mean_absolute_difference_as_percent_of_the_mean_size": 1.8, "mean_absolute_difference_in_changes_between_members_as_percent_of_their_mean_size": 12.4}, "TASK against r²SCAN": {"on_each_member's_sign": {"agree": 12, "disagree": 0}, "on_each_pair's_order": {"agree": 32, "disagree": 0, "too_close_to_tell": 34}, "mean_difference": 0.0112, "mean_absolute_difference_as_percent_of_the_mean_size": 3.6, "mean_absolute_difference_in_changes_between_members_as_percent_of_their_mean_size": 28.6}}}, {"quantity": "the electrons' optical mass over that of the undoped host's rigid bands with as many, less one, in %", "methods_and_checks": ["Plane-wave PAW calculations in VASP 6.6.1 (our patched build) of ordered supercells with the undoped lattice, on r²SCAN's structures (with rVV10 in a layered host), with no spin–orbit coupling. Our own script unfolds their bands onto the host's. Between two shapes of cell, for 120 donors and acceptors in r²SCAN, the dopant's effect on the Fermi level differed by a median of 0.006 eV (2% of its depth), and for one in ten by over 0.04 eV (9%). Its effect on the mass differed by under 4% of the mass for nine in ten."], "members": [{"member": "Si", "note": "It takes the site In 8b, beside 6 O. Another site or form lies close, and the other methods might prefer it.", "r²SCAN": 0.0, "TASK": 0.0, "LAK": 0.0}, {"member": "P", "note": "It takes the site In 24d, beside 6 O. ", "r²SCAN": 1.0, "TASK": 0.0, "LAK": 1.0}, {"member": "Ti", "note": "It takes the site In 24d, beside 6 O. Another site or form lies close, and the other methods might prefer it. ", "r²SCAN": 3.0, "TASK": 4.0, "LAK": 3.0}, {"member": "Ge", "note": "It takes the site In 8b, beside 6 O. Another site or form lies close, and the other methods might prefer it.", "r²SCAN": 0.0, "TASK": 0.0, "LAK": 0.0}, {"member": "Se", "note": "It takes the site In 24d, beside 6 O. It lowers its site's symmetry to the point group 1. Another site or form lies close, and the other methods might prefer it. ", "r²SCAN": 4.0, "TASK": 3.0, "LAK": 4.0}, {"member": "Zr", "note": "It takes the site In 24d, beside 6 O. Another site or form lies close, and the other methods might prefer it. ", "r²SCAN": 2.0, "TASK": 2.0, "LAK": 2.0}, {"member": "Nb", "note": "It takes the site In 24d, beside 6 O. In r²SCAN, TASK and LAK its effect on the Fermi level is uncertain.", "r²SCAN": 2.0, "TASK": 4.0, "LAK": 2.0}, {"member": "Mo", "note": "It takes the site In 8b, beside 6 O. Another site or form lies close, and the other methods might prefer it. In r²SCAN, TASK and LAK it has a moment. In r²SCAN, TASK and LAK its own states pin the Fermi level, so its carriers are a rough estimate, which is very sensitive to its bonds and the k-mesh.", "r²SCAN": 5.0}, {"member": "Sn", "note": "It takes the site In 8b, beside 6 O. Another site or form lies close, and the other methods might prefer it.", "r²SCAN": 0.0, "TASK": 0.0, "LAK": 0.0}, {"member": "Sb", "note": "It takes the site In 8b, beside 6 O. In r²SCAN, TASK and LAK its effect on the Fermi level is uncertain.", "r²SCAN": -2.0, "TASK": -4.0, "LAK": -2.0}, {"member": "Hf", "note": "It takes the site In 24d, beside 6 O. Another site or form lies close, and the other methods might prefer it. ", "r²SCAN": 1.0, "TASK": 1.0, "LAK": 1.0}, {"member": "Ta", "note": "It takes the site In 24d, beside 6 O. Another site or form lies close, and the other methods might prefer it. ", "r²SCAN": 1.0, "TASK": 1.0, "LAK": 1.0}, {"member": "W", "note": "It takes the site In 24d, beside 6 O. Another site or form lies close, and the other methods might prefer it. In r²SCAN, TASK and LAK it has a moment. In TASK its own states pin the Fermi level, so its carriers are a rough estimate, which is very sensitive to its bonds and the k-mesh.", "r²SCAN": 2.0, "TASK": 3.0, "LAK": 3.0}, {"member": "Pb", "note": "It takes the site In 24d, beside 6 O. Another site or form lies close, and the other methods might prefer it. In TASK its carriers are neither clearly free nor clearly bound. In r²SCAN and LAK its effect on the Fermi level is uncertain. In TASK a band edge isn't well defined. In r²SCAN and LAK it mixes so much with the band that its mass is rough.", "r²SCAN": 30.0, "LAK": 36.0}], "agreement": {"margin": 8.0, "all methods": {"on_each_member's_sign": {"agree": 1, "disagree": 0, "too_close_to_tell": 12}, "on_each_pair's_order": {"agree": 12, "disagree": 0, "too_close_to_tell": 66}}, "LAK against r²SCAN": {"on_each_member's_sign": {"agree": 1, "disagree": 0, "too_close_to_tell": 12}, "on_each_pair's_order": {"agree": 12, "disagree": 0, "too_close_to_tell": 66}, "mean_difference": 0.538, "mean_absolute_difference_as_percent_of_the_mean_size": null, "mean_absolute_difference_in_changes_between_members_as_percent_of_their_mean_size": null}, "TASK against r²SCAN": {"on_each_member's_sign": {"agree": 0, "disagree": 0, "too_close_to_tell": 12}, "on_each_pair's_order": {"agree": 0, "disagree": 0, "too_close_to_tell": 66}, "mean_difference": 0.0, "mean_absolute_difference_as_percent_of_the_mean_size": null, "mean_absolute_difference_in_changes_between_members_as_percent_of_their_mean_size": null}}}, {"quantity": "the rise of the vertical absorption edge with electrons, at the undoped lattice, in eV", "methods_and_checks": ["Plane-wave PAW calculations in VASP 6.6.1 (our patched build) of ordered supercells with the undoped lattice, on r²SCAN's structures (with rVV10 in a layered host), with no spin–orbit coupling. Our own script unfolds their bands onto the host's. None of these functionals has the carriers' dynamical screening, which narrows a real doped crystal's gap, and only the hybrid has part of their exchange. The rise of the absorption edge, or of the Fermi level over the valence edge, missed our check: for 10 donors in oxides and GaN, HSE06's was always above the measured one, by a median of 0.24 eV, or 82%, and the meta-GGAs' by 0.23 to 0.29 eV. It had the right order in 39 of the 41 pairs of one lab's samples that differ by over 0.05 eV."], "members": [{"member": "Si", "note": "It takes the site In 8b, beside 6 O. Another site or form lies close, and the other methods might prefer it.", "r²SCAN": 0.804, "TASK": 0.701, "LAK": 0.769}, {"member": "P", "note": "It takes the site In 24d, beside 6 O. ", "r²SCAN": 1.149, "TASK": 1.02, "LAK": 1.111}, {"member": "Ti", "note": "It takes the site In 24d, beside 6 O. Another site or form lies close, and the other methods might prefer it. ", "r²SCAN": 0.861, "TASK": 0.759, "LAK": 0.833}, {"member": "Ge", "note": "It takes the site In 8b, beside 6 O. Another site or form lies close, and the other methods might prefer it.", "r²SCAN": 0.799, "TASK": 0.691, "LAK": 0.766}, {"member": "Se", "note": "It takes the site In 24d, beside 6 O. It lowers its site's symmetry to the point group 1. Another site or form lies close, and the other methods might prefer it. ", "r²SCAN": 0.863, "TASK": 0.749, "LAK": 0.829}, {"member": "Zr", "note": "It takes the site In 24d, beside 6 O. Another site or form lies close, and the other methods might prefer it. ", "r²SCAN": 0.876, "TASK": 0.78, "LAK": 0.848}, {"member": "Nb", "note": "It takes the site In 24d, beside 6 O. In r²SCAN, TASK and LAK its effect on the Fermi level is uncertain.", "r²SCAN": 1.223, "TASK": 1.102, "LAK": 1.19}, {"member": "Mo", "note": "It takes the site In 8b, beside 6 O. Another site or form lies close, and the other methods might prefer it. In r²SCAN, TASK and LAK it has a moment. In r²SCAN, TASK and LAK its own states pin the Fermi level, so its carriers are a rough estimate, which is very sensitive to its bonds and the k-mesh.", "r²SCAN": 0.524, "TASK": 0.235, "LAK": 0.446}, {"member": "Sn", "note": "It takes the site In 8b, beside 6 O. Another site or form lies close, and the other methods might prefer it.", "r²SCAN": 0.816, "TASK": 0.708, "LAK": 0.787}, {"member": "Sb", "note": "It takes the site In 8b, beside 6 O. In r²SCAN, TASK and LAK its effect on the Fermi level is uncertain.", "r²SCAN": 1.101, "TASK": 0.959, "LAK": 1.069}, {"member": "Hf", "note": "It takes the site In 24d, beside 6 O. Another site or form lies close, and the other methods might prefer it. ", "r²SCAN": 0.87, "TASK": 0.774, "LAK": 0.841}, {"member": "Ta", "note": "It takes the site In 24d, beside 6 O. Another site or form lies close, and the other methods might prefer it. ", "r²SCAN": 1.221, "TASK": 1.099, "LAK": 1.188}, {"member": "W", "note": "It takes the site In 24d, beside 6 O. Another site or form lies close, and the other methods might prefer it. In r²SCAN, TASK and LAK it has a moment. In TASK its own states pin the Fermi level, so its carriers are a rough estimate, which is very sensitive to its bonds and the k-mesh.", "r²SCAN": 1.207, "TASK": 0.972, "LAK": 1.172}, {"member": "Pb", "note": "It takes the site In 24d, beside 6 O. Another site or form lies close, and the other methods might prefer it. In TASK its carriers are neither clearly free nor clearly bound. In r²SCAN and LAK its effect on the Fermi level is uncertain. In TASK a band edge isn't well defined. In r²SCAN and LAK it mixes so much with the band that its mass is rough.", "r²SCAN": 0.596, "LAK": 0.532}], "agreement": {"margin": 0.03, "all methods": {"on_each_member's_sign": {"agree": 14, "disagree": 0}, "on_each_pair's_order": {"agree": 77, "disagree": 1, "too_close_to_tell": 13}}, "LAK against r²SCAN": {"on_each_member's_sign": {"agree": 14, "disagree": 0}, "on_each_pair's_order": {"agree": 79, "disagree": 0, "too_close_to_tell": 12}, "mean_difference": -0.0378, "mean_absolute_difference_as_percent_of_the_mean_size": 4.1, "mean_absolute_difference_in_changes_between_members_as_percent_of_their_mean_size": 5.0}, "TASK against r²SCAN": {"on_each_member's_sign": {"agree": 13, "disagree": 0}, "on_each_pair's_order": {"agree": 64, "disagree": 1, "too_close_to_tell": 13}, "mean_difference": -0.136, "mean_absolute_difference_as_percent_of_the_mean_size": 14.3, "mean_absolute_difference_in_changes_between_members_as_percent_of_their_mean_size": 22.7}}}]}